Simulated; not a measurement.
{"formula": "Mn2Pt6Zn", "space_group": "P4_2/mnm", "property": "magnetic ground state among collinear orders", "method": {"name": "r²SCAN", "program": "dft", "known_error": "On metals of V to Ni other than oxides and halides in our tests, it told rightly whether a magnet has a net moment or is an antiferromagnet in 82 of 96, made strong magnets' net moments 14% too large on average, and gave moments to 13 of 22 that have no magnetic order. Its competing phases and elements may have used any of our builds. Put on one zero, their energies agreed within 0.13 meV per atom in nine of ten, but about one magnetic run in fifty ended in another state."}, "notes": ["The moments are spins alone, and a site's is that within a sphere whose radius is about 0.4 of its atom's shortest bond.", "A label such as Pt1 counts that element's sites, in the structure's order.", "The values with spin–orbit coupling rest on a further run, with no atom moved and the spins started along c. All the others leave it out.", "Plain r²SCAN's moments in the antiferromagnetic metals that we tested were about right where the measured ones are large, but 1 to 2 μB too high where those are about 2 μB or less. Plain r²SCAN also gives moments, small or large, to many metals that have no magnetic order."], "caution": "Some of these results are doubtful; see the notes after them.", "values": {"magnetic_order": "antiferromagnetic", "kind_of_order_is_decided_in_this_method": true, "net_moment_μB_per_formula_unit": 0.0, "site_moments_μB": {"Mn": [3.99, -3.99], "Pt1": [0.06, -0.06], "Pt2": [0.06, -0.06]}, "with_spin_orbit": {"sizes_of_spin_moments_μB": {"Mn": 3.97}}, "without_it_on_the_same_k_points": {"sizes_of_spin_moments_μB": {"Mn": 3.99}}, "list_of_orders": [{"order": "the ground state's order (spins opposed in none of the Mn–Mn pairs at 3.95 Å, all at 4.13 Å, half at 4.72 Å and all at 6.06 Å)", "energy_meV_per_magnetic_atom": -60}, {"order": "spins opposed in none of the Mn–Mn pairs at 3.95 Å, none at 4.13 Å, all at 4.72 Å and none at 6.06 Å", "energy_meV_per_magnetic_atom": -57}, {"order": "spins opposed in none of the Mn–Mn pairs at 3.95 Å, half at 4.13 Å, half at 4.72 Å and half at 6.06 Å", "energy_meV_per_magnetic_atom": -46}, {"order": "spins opposed in all of the Mn–Mn pairs at 3.95 Å, none at 4.13 Å, half at 4.72 Å and none at 6.06 Å", "energy_meV_per_magnetic_atom": -43}, {"order": "parallel spins", "energy_meV_per_magnetic_atom": 0}]}, "structure": {"cell": {"a": 8.207, "c": 3.957}, "sites": [["Mn", "4f", 0.3225, 0.3225, 0], ["Pt", "4g", 0.3486, 0.6514, 0], ["Pt", "8i", 0.0025, 0.672, 0], ["Zn", "2a", 0, 0, 0]], "relaxed_in": "r²SCAN", "starting_structure": "a calculated one from the Alexandria database"}, "ground_state": {"method": "r²SCAN", "program": "dft", "energy_above_hull_meV_per_atom": 47}, "notes_on_the_results": {"notes": ["By their coarse meshes of k-points, the list's energies can be several meV off.", "Spins are parallel out to 3.96 Å, and opposed in all of the Mn–Mn pairs at 4.12 Å and in half at 4.71 Å. The spins form alternating (101) layers, 1.3 to 2.3 Å apart.", "This is the lowest state found from 12 collinear starts. The list's distances and energies, per Mn, are from rougher runs with fewer k-points, on the structure relaxed from parallel spins. With the two compared states relaxed and with the full k-points, this state lies 66 meV per Mn below parallel spins. The list leaves out further states, from −28 up."]}}